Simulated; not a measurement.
{"material": "amorphous As₃₀Ge₂₀Te₅₀", "nominal_atomic_percent": {"As": 30.0, "Ge": 20.0, "Te": 50.0}, "how_its_cells_were_made": "A learned potential (a NEP) cooled 6 melts of about 100 atoms (starting temperature 1200 K) at 0.7 K/ps, under 0.3 GPa, and another, PET-MAD, annealed them. VASP, in r²SCAN+rVV10 without spin, then relaxed each glass's atoms and volume at 0 K. The melts were cooled under a load, which was chosen to bring six trial glasses near their measured densities. So fast a quench leaves more disorder than a real glass has, and the composition may really crystallise or unmix.", "cell": "Number 2 of 6. One cell's values scatter about the glass's.", "atoms_in_the_cell": {"As": 30, "Ge": 20, "Te": 50}, "structure": {"method": "A learned potential's quench, last relaxed in r²SCAN+rVV10 by our DFT code.", "cubic_cell_side_angstrom": 14.7, "positions_angstrom": {"As": [[4.65, 10.37, 11.54], [10.97, 1.97, 0.94], [7.95, 3.92, 7.35], [3.23, 5.86, 11.4], [11.4, 6.1, 2.13], [2.39, 4.19, 4.45], [2.37, 10.72, 10.77], [4.43, 7.32, 9.77], [0.6, 12.92, 3.93], [14.46, 7.7, 0.59], [7.0, 9.29, 8.88], [3.25, 13.76, 9.27], [11.95, 14.7, 14.48], [14.15, 9.56, 3.14], [3.35, 0.62, 6.13], [14.39, 11.75, 1.94], [12.87, 1.44, 11.3], [8.14, 12.25, 11.66], [11.78, 9.96, 3.76], [2.27, 13.23, 7.03], [5.21, 3.06, 11.93], [5.46, 5.43, 12.56], [3.61, 3.74, 10.13], [13.77, 6.38, 2.65], [10.82, 0.43, 12.32], [11.92, 3.73, 8.39], [11.87, 11.91, 2.15], [5.36, 10.94, 0.76], [12.48, 9.19, 14.64], [7.51, 6.29, 6.82]], "Ge": [[1.37, 0.66, 9.56], [5.11, 6.76, 1.34], [8.26, 8.57, 13.75], [9.17, 14.28, 3.26], [4.66, 12.17, 13.33], [13.58, 4.11, 4.91], [13.55, 7.72, 5.85], [8.33, 4.39, 9.74], [9.54, 11.4, 7.83], [0.19, 8.25, 10.39], [2.14, 3.96, 2.02], [11.1, 8.53, 1.86], [10.36, 14.63, 6.75], [10.3, 4.29, 6.61], [6.54, 5.61, 4.64], [11.71, 5.62, 14.38], [6.61, 2.26, 2.74], [6.56, 13.57, 5.77], [2.97, 12.07, 3.59], [2.79, 14.7, 0.98]], "Te": [[10.84, 12.65, 11.52], [1.21, 9.22, 12.6], [9.33, 9.92, 10.03], [7.43, 6.43, 11.13], [4.81, 5.6, 7.85], [1.78, 2.31, 11.48], [4.97, 3.5, 4.95], [4.89, 0.88, 8.26], [2.31, 8.73, 8.8], [11.11, 7.78, 12.94], [0.49, 9.89, 5.5], [2.69, 6.08, 0.62], [3.97, 11.5, 5.99], [14.32, 5.8, 9.93], [2.05, 6.69, 4.55], [8.04, 12.05, 3.99], [14.24, 5.71, 13.6], [8.18, 13.61, 8.13], [13.86, 14.1, 9.92], [10.74, 5.24, 10.18], [0.7, 6.2, 7.27], [7.96, 1.21, 4.94], [8.61, 0.76, 0.91], [10.4, 3.5, 13.55], [2.99, 10.11, 1.89], [7.45, 2.24, 10.9], [4.72, 13.74, 2.47], [8.27, 11.24, 14.1], [6.9, 5.06, 0.44], [8.55, 8.69, 1.75], [0.9, 0.51, 2.7], [3.4, 2.44, 0.32], [10.55, 1.58, 8.99], [5.48, 7.75, 3.69], [5.27, 8.58, 14.18], [7.91, 9.86, 6.45], [6.26, 14.1, 12.68], [10.15, 6.68, 5.67], [11.88, 8.43, 7.81], [2.26, 13.21, 13.58], [13.73, 1.68, 6.04], [11.76, 12.25, 6.97], [11.78, 14.13, 3.56], [14.15, 3.78, 2.07], [5.64, 11.5, 9.39], [8.27, 4.52, 2.9], [13.43, 10.15, 9.4], [1.53, 2.16, 7.29], [11.15, 2.87, 4.56], [14.13, 1.2, 13.67]]}}, "density": {"method": "The volume that VASP's r²SCAN+rVV10 gave after the learned potential's quench.", "known_error": "It was about 4% under the measured density in 32 chalcogenide glasses and films.", "g_per_cm3": 5.27}, "thermal_conductivity": {"method": "Calculated by the harmonic theory of Allen and Feldman, in r²SCAN+rVV10 without spin, by our plane-wave PAW DFT code. That relaxed the cell's atoms again at its volume, to 0.003 eV/Å, and found its force constants by perturbation theory, at 300 eV and Γ. They were interpolated to 4×4×4 wavevectors, with the long-ranged forces of the Born charges. A mode's diffusivity sums its couplings to the others by the heat flux, and we gave that sum's delta function a Gaussian's standard deviation of 0.33 meV, which is four spacings of the lower half of the modes. The modes have Bose–Einstein statistics, and the structure is frozen at every temperature. Anharmonicity, the long free paths of sound waves, any electrons' heat and a film's interfaces are left out.", "known_error": "It usually reads low, and it failed its check on changes. For about 35 chalcogenide glasses and films at room temperature, it gave a median of about 0.75 of the measured value, and 0.6 to 1.15 for eight in ten. Most bulk selenides read about 0.7, as did Ge₂Sb₂Te₅, the best-measured film, while one laboratory's films and two Te-rich glasses mostly read high. It followed the changes among bulk Ge–Ga–Se glasses, but among like tellurides it did worse than assuming none. Other temperatures are unchecked, and many such glasses soften or crystallise below 600 K.", "at_300_k_w_per_m_k": 0.136, "along_x_y_and_z_at_300_k_w_per_m_k": [0.144, 0.135, 0.13], "by_temperature_w_per_m_k": {"100 K": 0.128, "150 K": 0.133, "200 K": 0.135, "250 K": 0.136, "300 K": 0.136, "400 K": 0.137, "500 K": 0.137, "600 K": 0.137}}, "dielectric_response": {"method": "Perturbation theory in r²SCAN+rVV10 by our DFT code, on one shifted k-point, with the ions' part from the harmonic modes at Γ. One soft mode can dominate that part in a cell.", "known_error": "These weren't checked against measurements, and defect levels in a quenched cell's gap can inflate them. In 99 chalcogenide cells the electronic constant was a median 6% above that of a method in VASP, and the static one 9%. In this cell, the program warned that the k-points may be too few for this response.", "electronic_dielectric_constant": 14.7, "static_dielectric_constant": 23.6, "mean_born_charges_e": {"As": 0.56, "Ge": 2.07, "Te": -1.16}}, "run_times": ["r²SCAN+rVV10 relaxation, perturbation theory with a field and Allen–Feldman sums in our DFT code (100 atoms): 1,139 s on 16 vCPUs (AMD EPYC)."]}